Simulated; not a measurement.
{"formula": "TlGdSe2", "space_group": "R-3m", "property": "refractive index and optical absorption", "method": {"name": "r²SCAN+rVV10 by independent particles, moved to HSE06's gap, without excitons, local fields, phonons or spin–orbit coupling", "program": "dft", "known_error": "We have no test on magnets, and in our tests on 54 other crystals with direct gaps over 1.2 eV, it missed the refractive index measured below the gap by 3% on average."}, "notes": ["In a magnet one shift for all transitions is crude, and those within an ion's own shell, which colour many such crystals, are missing. If p, d or f levels of Tl form a band edge, spin–orbit coupling mixes them, which can brighten a weak or forbidden transition, though not one that parity forbids, and can shrink the spread between polarisations. r²SCAN+rVV10 misplaces the f levels of Gd, so the transitions from or to them are unreliable.", "Spin–orbit coupling, which is left out, narrows the band gap by an estimated 0.07 eV, and may move the onsets by as much.", "The onsets share the error of HSE06's gap. In our tests on 150 semiconductors to which it gave 1 to 4 eV, HSE06 missed the measured gap by 0.3 eV on average, and was up to about 1 eV too narrow in ionic ones.", "The remaining notes are on the crystal's structure and ground state.", "The gap in r²SCAN+rVV10 is typically 20 to 30% too narrow, by our tests.", "r²SCAN+rVV10 can choose the wrong magnetic order, or give one to a crystal that really has none."], "caution": "Some of these results are doubtful; see the notes after them.", "values": {"refractive_index_at_long_wavelengths": 2.75, "electronic_permittivity": 7.55, "refractive_index_at_589_nm": 3.03, "refractive_index_at_589_nm_by_polarisation": {"across c": 3.0, "along c": 3.08}, "birefringence_at_long_wavelengths": 0.068, "birefringence_at_589_nm": 0.081, "abbe_number": null, "onset_of_direct_absorption_at_1_per_μm_eV": 2.68, "onset_above_band_gap_eV": 0.91, "onset_of_direct_absorption_at_10_per_μm_eV": 3.18, "direct_absorption_at_589_nm_per_μm": 0.029, "efficiency_of_an_ideal_solar_cell_0.5_μm_thick_by_direct_absorption_percent": 7.9}, "structure": {"cell": {"a": 4.182, "c": 23.038}, "sites": [["Tl", "3a", 0, 0, 0], ["Gd", "3b", 0, 0, 0.5], ["Se", "6c", 0, 0, 0.236]], "relaxed_in": "r²SCAN+rVV10", "starting_structure": "a calculated one from the Materials Project"}, "ground_state": {"method": "r²SCAN+rVV10", "program": "dft", "energy_above_hull_meV_per_atom": 0, "magnetic_order": "antiferromagnetic"}, "notes_on_the_results": {"notes": ["Every transition is moved up by 0.26 eV, which makes the least direct gap 1.77 eV, as in HSE06. That is also its band gap.", "The transition across r²SCAN+rVV10's least direct gap is forbidden or nearly so: its Kane energy 2|p|²/m is under 0.01 eV. The first transition at that point whose mean Kane energy is 1 eV or more lies 1.84 eV higher.", "Direct absorption that is under 1 per μm, but can still matter in a thick piece, begins at the least direct gap of 1.77 eV.", "Some polarisation reaches 1 per μm at 2.62 eV, and at 2.72 eV all of them do, a spread of 0.11 eV. By axis, it is first reached at 2.65 eV across c and 2.71 eV along c.", "Up to 9 eV, the mean ε₂, smoothed, has a peak of 15 at 5.0 eV.", "Light of 589 nm lies above the direct gap, so the index there is the real part of a complex one, which we haven't tested and which can change fast with the wavelength. The mean index rises by 0.2812 from 656 to 486 nm, for an Abbe number of 7.2, which doesn't count, since the crystal absorbs at or near those wavelengths.", "Sunlight (AM1.5G) offers 20.4 mA/cm² above the band gap of 1.77 eV, of which a film 500 nm thick on a mirror, with no reflection at its front, absorbs 6.0. With only the radiative loss of a perfect absorber with that gap, a film's efficiency would be 7.9%.", "The order of its spins splits polarisations that the given structure makes alike, so the spread of the onsets is unsure, and the birefringence may owe something to that order.", "The remaining notes are on the crystal's structure and ground state.", "In rougher runs, whose k-points may differ, another magnetic order has nearly the lowest one's energy, and a gap in r²SCAN+rVV10 that is about 0.5 eV wider."]}, "run_times": {"this_property": ["HSE06 single point with band energies (8 atoms, 36 k-points, bands at 5 k-points, spin-polarised): 34 s on 16 vCPUs (AMD EPYC).", "PBEsol+U single point (8 atoms, 12 k-points, spin-polarised): 5 s on 4 vCPUs (AMD EPYC).", "HSE06 single point (8 atoms, 36 k-points, spin-polarised): 1.7 min on 16 vCPUs (AMD EPYC).", "r²SCAN+rVV10 single point with independent-particle optics, 2 runs (8 atoms, 196 k-points, spin-polarised): 38 s (1 k-point for the optics, 40 empty bands) and 6.8 min (66 empty bands) on 16 vCPUs (AMD EPYC).", "Together these used 2.6 vCPU-hours."]}}